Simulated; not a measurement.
{"subject": "Diffusion of Ni along the Σ13 (320)[001] symmetric tilt boundary of Cu (fcc)", "series": ["Solutes and the host's own atoms diffusing along the Σ13 (320)[001] symmetric tilt boundary of Cu (fcc), in which the moving element changes", "Diffusion of Ni along grain boundaries of Cu (fcc), in which the boundary changes", "Diffusion of Ni along the Σ13 (320)[001] symmetric tilt boundary of metals, in which the host changes"], "method": "Plane-wave PAW r²SCAN, at a cutoff of 480 eV, with no spin–orbit coupling, zero-point energy, tunnelling or entropy. The periodic cell has 150 sites and one defect, 8.4 Å from its images. Its size is fixed, as are the atoms at its second boundary, 12.6 Å away. The perfect crystal's cell has 108 sites, and meshes that are about as dense. A learned potential proposed the defect's forms and the hops between them, some of several atoms at once, within about 4.5 Å of the boundary. An optimiser of ours then relaxed on r²SCAN's forces the forms that might be lowest, and the forms and saddles of the lowest routes, aiming at 0.03 eV/Å, on 6 k-points and with a Gaussian smearing of 0.25 eV. It passed by those of the host's hops that the potential, corrected by the case's DFT results, put about 0.3 eV or more under their route's top. Hops in which atoms pass from site to site in a ring round the cell were left out. Each relaxed hop was traced from end to end, in steps that move no atom by more than about 1 Å, so a short one may have no points but its ends and its top. No frequencies were calculated. Each energy is a single point on 35 k-points, with a search for lower electronic states, extrapolated from a smearing of 0.15 eV. There the program solves a few k-points and interpolates to the rest, and the search's trials take a coarser mesh. The other methods are such single points on r²SCAN's deciding structures, on 35 k-points, scaled to their own volume of Cu: PBEsol (360 eV, lengths × 0.9964) and RPBE (360 eV, lengths × 1.0269). Lengths, charges and moments are r²SCAN's. A route is a chain of hops that carries Ni on without end, at least partly along the named direction, and its migration barrier is its highest point over that defect's lowest form. A guest and its vacancy or extra atom travel together, within about half the cell's width, so routes on which they part are left out. Each activation energy counts from the lowest state in its own cell, so where the boundary binds the mover it can have a higher one than the crystal and still carry more. An activation energy adds the cost of forming that defect from the lowest state of Ni in the same cell, with the host's atoms taken from or given to the perfect crystal.", "known_errors": "In random cases without a gap, a second search, twice as hard and on another potential, changed the easiest direction's value by 0.03 eV on average (2% of the mean value), and by over 0.1 eV in 4 of 32, and the other direction's by 0.02 eV on average (1% of the mean value), and by over 0.1 eV in 3 of 32. In tests, mostly of metals' grain boundaries, a new search in a cell of about twice the area changed the easiest direction's value by 0.15 eV on average (8% of the mean value), and by over 0.1 eV in 7 of 12, and the other direction's by 0.13 eV on average (6% of the mean value), and by over 0.1 eV in 3 of 11. One ordered boundary or interface at 0 K isn't a real one, which is more disordered and has many routes.", "lab_check": "This sort missed its lab check, of activation energies in metals. Differences between guests in one metal were off by 0.41 eV, or 148% of their measured size. Differences between metals' self-diffusion were off by 0.50 eV, or 54% of their measured size. Most guests' measurements are of the triple product, which includes segregation, and were compared with the route's top over the guest in the perfect crystal. The median of three of our higher-energy boundaries stood for a polycrystal. Each was taken in its easiest direction, though a real polycrystal needs the harder ones too.", "clean_boundary": {"method": "r²SCAN", "crystal": "fcc", "sigma": 13, "disorientation_deg": 22.62, "energy_J_m2": 0.842, "excess_volume_A": 0.23, "work_of_separation_J_m2": 3.01, "roomiest_hole_radius_A": 1.97, "roomiest_hole_radius_in_the_bulk_A": 1.79, "repeat_in_coincidence_cells": 1, "found_by": "A search of 3,648 trials on interatomic potentials, ranked by the learned PET-MAD, varied the grains' slide, the boundary's number of atoms and its repeat, at the crystal's composition. r²SCAN relaxed the lowest candidates, and this is the lowest of those that ended soundly, or the simplest that ties with it. Another form lies within 3% of its energy."}, "doubts": ["Some of these results are doubtful; see the notes after them."], "in_the_perfect_crystal": [{"defect": "Ni on a site", "searched": {"PET-MAD": {"starts": 5, "forms": 1}, "r²SCAN": {"forms": 1}}, "forms": [{"form": "A", "Ni": {"neighbours_A": {"Cu": [2.51, 2.51, 2.51, 2.51, 2.52, 2.52, 2.52, 2.52, 2.52, 2.52, 2.52, 2.52]}, "next_atom_beyond_those_A": 3.57, "Voronoi_volume_A3": 11.3, "from_the_nearest_Cu_site_A": 0.0, "Bader_charge_e": -0.08, "moment_muB": -0.0}, "over_the_lowest_form_eV": {"r²SCAN": 0.0}}], "lowest_form_over_the_lowest_state_of_Ni_here_eV": {"r²SCAN": 0.0, "PBEsol": 0.0, "RPBE": 0.0}}, {"defect": "Ni in place of Cu, with one Cu vacancy", "searched": {"PET-MAD": {"starts": 20, "forms": 6, "paths": 10}, "r²SCAN": {"forms": 6, "paths": 2}}, "forms": [{"form": "A", "Ni": {"neighbours_A": {"Cu": [2.51, 2.51, 2.51, 2.51, 2.51, 2.51, 2.51, 2.51, 2.52, 2.52, 2.52, 2.52]}, "next_atom_beyond_those_A": 3.57, "Voronoi_volume_A3": 11.2, "from_the_nearest_Cu_site_A": 0.01, "Bader_charge_e": -0.09, "moment_muB": 0.0}, "emptiest_Cu_site_before_it_was_emptied": {"neighbours_A": {"Cu": [2.53, 2.53, 2.53, 2.53, 2.53, 2.53, 2.53, 2.53, 2.53, 2.53, 2.53, 2.53]}, "next_atom_beyond_those_A": 3.58, "Voronoi_volume_A3": 11.4}, "nearest_atom_to_that_site_now_A": 2.49, "Ni_to_that_A": 3.57, "over_the_lowest_form_eV": {"r²SCAN": 0.0}}, {"form": "B", "Ni": {"neighbours_A": {"Cu": [2.51, 2.51, 2.51, 2.51, 2.51, 2.51, 2.52, 2.52, 2.52, 2.52, 2.52, 2.54]}, "next_atom_beyond_those_A": 3.57, "Voronoi_volume_A3": 11.3, "from_the_nearest_Cu_site_A": 0.0, "Bader_charge_e": -0.08, "moment_muB": 0.0}, "emptiest_Cu_site_before_it_was_emptied": {"neighbours_A": {"Cu": [2.53, 2.53, 2.53, 2.53, 2.53, 2.53, 2.53, 2.53, 2.53, 2.53, 2.53, 2.53]}, "next_atom_beyond_those_A": 3.58, "Voronoi_volume_A3": 11.4}, "nearest_atom_to_that_site_now_A": 2.49, "Ni_to_that_A": 5.06, "over_the_lowest_form_eV": {"r²SCAN": 0.04}}, {"form": "C", "Ni": {"neighbours_A": {"Cu": [2.49, 2.49, 2.49, 2.49, 2.51, 2.51, 2.51, 2.51, 2.51, 2.51, 2.51]}, "next_atom_beyond_those_A": 3.56, "Voronoi_volume_A3": 11.9, "from_the_nearest_Cu_site_A": 0.0, "Bader_charge_e": -0.08, "moment_muB": -0.0}, "emptiest_Cu_site_before_it_was_emptied": {"neighbours_A": {"Cu": [2.53, 2.53, 2.53, 2.53, 2.53, 2.53, 2.53, 2.53, 2.53, 2.53, 2.53, 2.53]}, "next_atom_beyond_those_A": 3.58, "Voronoi_volume_A3": 11.4}, "nearest_atom_to_that_site_now_A": 2.48, "Ni_to_that_A": 2.53, "over_the_lowest_form_eV": {"r²SCAN": 0.09}}], "lowest_form_over_the_lowest_state_of_Ni_here_eV": {"r²SCAN": 1.14, "PBEsol": 1.24, "RPBE": 0.99}, "main_hops": [{"hop": 1, "between_forms": ["C", "C"], "atoms_that_move_A": [["Ni", 2.52]], "Ni_at_the_top": {"neighbours_A": {"Cu": [2.33, 2.33, 2.33, 2.33, 2.69, 2.7, 2.7, 2.7]}, "next_atom_beyond_those_A": 3.3, "Voronoi_volume_A3": 14.2, "Bader_charge_e": 0.02, "moment_muB": -0.0}, "top_over_its_two_ends_eV": {"r²SCAN": [1.05, 1.05]}, "top_over_the_lowest_form_eV": {"r²SCAN": 1.14}}], "lowest_route_in_any_direction": {"hops_in_a_repeat": 5, "repeat_A": 2.53, "highest_hop": 1, "migration_barrier_eV": {"r²SCAN": 1.14, "PBEsol": 1.14, "RPBE": 0.99}}}, {"defect": "Ni as an interstitial, or on a site beside an interstitial Cu atom", "not_calculated": "The learned potential put this defect's forms, and any routes that it found, over 1 eV above another's."}], "at_the_boundary": [{"defect": "Ni on a site", "searched": {"PET-MAD": {"starts": 26, "forms": 10}, "r²SCAN": {"forms": 8}}, "forms": [{"form": "A", "Ni": {"height_A": 3.43, "neighbours_A": {"Cu": [2.35, 2.45, 2.45, 2.46, 2.5, 2.5, 2.52, 2.53, 2.53, 2.54, 2.64, 2.64]}, "next_atom_beyond_those_A": 3.47, "Voronoi_volume_A3": 11.1, "from_the_nearest_Cu_site_A": 0.01, "Bader_charge_e": -0.09, "moment_muB": -0.0}, "over_the_lowest_form_eV": {"r²SCAN": 0.0}}, {"form": "B", "Ni": {"height_A": 4.29, "neighbours_A": {"Cu": [2.45, 2.45, 2.49, 2.5, 2.5, 2.51, 2.54, 2.55, 2.55, 2.56, 2.57, 2.58]}, "next_atom_beyond_those_A": 3.51, "Voronoi_volume_A3": 11.3, "from_the_nearest_Cu_site_A": 0.01, "Bader_charge_e": -0.08, "moment_muB": -0.0}, "over_the_lowest_form_eV": {"r²SCAN": 0.03}}, {"form": "C", "Ni": {"height_A": 1.28, "neighbours_A": {"Cu": [2.46, 2.48, 2.48, 2.5, 2.5, 2.51, 2.53, 2.56, 2.59, 2.59, 2.64, 2.64]}, "next_atom_beyond_those_A": 3.49, "Voronoi_volume_A3": 11.6, "from_the_nearest_Cu_site_A": 0.02, "Bader_charge_e": -0.08, "moment_muB": -0.0}, "over_the_lowest_form_eV": {"r²SCAN": 0.06}}], "lowest_form_over_the_lowest_state_of_Ni_here_eV": {"r²SCAN": 0.0, "PBEsol": 0.0, "RPBE": 0.0}}, {"defect": "Ni in place of Cu, with one Cu vacancy", "searched": {"PET-MAD": {"starts": 207, "forms": 178, "paths": 272}, "r²SCAN": {"forms": 28, "paths": 11, "further_tops_looked_at": 4}}, "forms": [{"form": "A", "Ni": {"height_A": 2.41, "neighbours_A": {"Cu": [2.43, 2.47, 2.47, 2.47, 2.48, 2.48, 2.49, 2.53, 2.53, 2.57, 2.58, 2.58]}, "next_atom_beyond_those_A": 3.46, "Voronoi_volume_A3": 11.1, "from_the_nearest_Cu_site_A": 0.15, "Bader_charge_e": -0.09, "moment_muB": -0.0}, "emptiest_Cu_site_before_it_was_emptied": {"height_A": 1.13, "neighbours_A": {"Cu": [2.27, 2.36, 2.41, 2.41, 2.45, 2.45, 2.51, 2.51, 2.53, 2.68]}, "next_atom_beyond_those_A": 3.32, "Voronoi_volume_A3": 11.3}, "nearest_atom_to_that_site_now_A": 1.78, "Ni_to_that_A": 6.49, "over_the_lowest_form_eV": {"r²SCAN": 0.0}}, {"form": "B", "Ni": {"height_A": 3.8, "neighbours_A": {"Cu": [2.46, 2.46, 2.48, 2.48, 2.5, 2.52, 2.53, 2.56, 2.56, 2.57, 2.57, 2.58]}, "next_atom_beyond_those_A": 3.38, "Voronoi_volume_A3": 11.3, "from_the_nearest_Cu_site_A": 0.05, "Bader_charge_e": -0.08, "moment_muB": -0.0}, "emptiest_Cu_site_before_it_was_emptied": {"height_A": 1.13, "neighbours_A": {"Cu": [2.27, 2.36, 2.41, 2.41, 2.45, 2.45, 2.51, 2.51, 2.53, 2.68]}, "next_atom_beyond_those_A": 3.32, "Voronoi_volume_A3": 11.3}, "nearest_atom_to_that_site_now_A": 1.76, "Ni_to_that_A": 4.92, "over_the_lowest_form_eV": {"r²SCAN": 0.04}}, {"form": "C", "Ni": {"height_A": 1.26, "neighbours_A": {"Cu": [2.47, 2.48, 2.48, 2.52, 2.53, 2.53, 2.54, 2.55, 2.57, 2.59, 2.6, 2.61]}, "next_atom_beyond_those_A": 3.52, "Voronoi_volume_A3": 11.6, "from_the_nearest_Cu_site_A": 0.04, "Bader_charge_e": -0.08, "moment_muB": -0.0}, "emptiest_Cu_site_before_it_was_emptied": {"height_A": 1.13, "neighbours_A": {"Cu": [2.27, 2.36, 2.41, 2.41, 2.45, 2.45, 2.51, 2.51, 2.53, 2.68]}, "next_atom_beyond_those_A": 3.32, "Voronoi_volume_A3": 11.3}, "nearest_atom_to_that_site_now_A": 1.75, "Ni_to_that_A": 4.32, "over_the_lowest_form_eV": {"r²SCAN": 0.04}}, {"form": "D", "Ni": {"height_A": 1.18, "neighbours_A": {"Cu": [2.26, 2.31, 2.38, 2.41, 2.43, 2.45, 2.46, 2.47, 2.54, 2.7]}, "next_atom_beyond_those_A": 3.12, "Voronoi_volume_A3": 11.0, "from_the_nearest_Cu_site_A": 0.07, "Bader_charge_e": -0.15, "moment_muB": -0.0}, "emptiest_Cu_site_before_it_was_emptied": {"height_A": 1.13, "neighbours_A": {"Cu": [2.27, 2.36, 2.41, 2.41, 2.45, 2.45, 2.51, 2.51, 2.53, 2.68]}, "next_atom_beyond_those_A": 3.32, "Voronoi_volume_A3": 11.3}, "nearest_atom_to_that_site_now_A": 1.76, "Ni_to_that_A": 3.53, "over_the_lowest_form_eV": {"r²SCAN": 0.07}}, {"form": "E", "Ni": {"height_A": 0.14, "neighbours_A": {"Cu": [2.48, 2.48, 2.51, 2.51, 2.52, 2.52, 2.54, 2.54, 2.55, 2.57, 2.59, 2.78]}, "next_atom_beyond_those_A": 3.56, "Voronoi_volume_A3": 11.6, "from_the_nearest_Cu_site_A": 0.34, "Bader_charge_e": -0.09, "moment_muB": -0.0}, "emptiest_Cu_site_before_it_was_emptied": {"height_A": 1.13, "neighbours_A": {"Cu": [2.27, 2.36, 2.41, 2.41, 2.45, 2.45, 2.51, 2.51, 2.53, 2.68]}, "next_atom_beyond_those_A": 3.32, "Voronoi_volume_A3": 11.3}, "nearest_atom_to_that_site_now_A": 1.77, "Ni_to_that_A": 3.02, "over_the_lowest_form_eV": {"r²SCAN": 0.08}}, {"form": "F", "Ni": {"height_A": 1.75, "neighbours_A": {"Cu": [2.38, 2.38, 2.46, 2.46, 2.47, 2.52, 2.58, 2.68, 2.68, 2.68, 2.68]}, "next_atom_beyond_those_A": 3.16, "Voronoi_volume_A3": 12.2, "from_the_nearest_Cu_site_A": 0.03, "Bader_charge_e": -0.06, "moment_muB": -0.0}, "emptiest_Cu_site_before_it_was_emptied": {"height_A": 1.13, "neighbours_A": {"Cu": [2.27, 2.36, 2.41, 2.41, 2.45, 2.45, 2.51, 2.51, 2.53, 2.68]}, "next_atom_beyond_those_A": 3.32, "Voronoi_volume_A3": 11.3}, "nearest_atom_to_that_site_now_A": 1.77, "Ni_to_that_A": 5.02, "over_the_lowest_form_eV": {"r²SCAN": 0.11}}, {"form": "G", "Ni": {"height_A": 1.36, "neighbours_A": {"Cu": [2.4, 2.49, 2.5, 2.54, 2.6, 2.63, 2.67, 2.74, 2.79, 2.89, 2.93, 2.94, 3.02, 3.09]}, "next_atom_beyond_those_A": 3.42, "Voronoi_volume_A3": 13.3, "from_the_nearest_Cu_site_A": 0.52, "Bader_charge_e": -0.0, "moment_muB": 0.0}, "emptiest_Cu_site_before_it_was_emptied": {"height_A": 1.13, "neighbours_A": {"Cu": [2.27, 2.36, 2.41, 2.41, 2.45, 2.45, 2.51, 2.51, 2.53, 2.68]}, "next_atom_beyond_those_A": 3.32, "Voronoi_volume_A3": 11.3}, "nearest_atom_to_that_site_now_A": 1.72, "Ni_to_that_A": 1.99, "over_the_lowest_form_eV": {"r²SCAN": 0.18}}], "main_hops": [{"hop": 1, "between_forms": ["one that isn't listed", "one that isn't listed"], "atoms_that_move_A": [["Cu", 1.88], ["Cu", 1.88]], "Cu_at_the_top": {"height_A": 1.24, "neighbours_A": {"Cu": [2.32, 2.34, 2.35, 2.42, 2.47, 2.52, 2.56, 2.57]}, "next_atom_beyond_those_A": 3.19, "Voronoi_volume_A3": 12.8, "Bader_charge_e": -0.0, "moment_muB": -0.0}, "top_over_the_lowest_form_eV": {"r²SCAN": 0.52}}, {"hop": 2, "between_forms": ["one that isn't listed", "one that isn't listed"], "atoms_that_move_A": [["Cu", 1.87], ["Cu", 1.8]], "Cu_at_the_top": {"height_A": 1.24, "neighbours_A": {"Cu": [2.33, 2.34, 2.35, 2.43, 2.46, 2.51, 2.55, 2.56]}, "next_atom_beyond_those_A": 3.18, "Voronoi_volume_A3": 12.7, "Bader_charge_e": -0.01, "moment_muB": -0.0}, "top_over_the_lowest_form_eV": {"r²SCAN": 0.53}}, {"hop": 3, "between_forms": ["D", "G"], "atoms_that_move_A": [["Ni", 1.93], ["Cu", 1.88]], "Ni_at_the_top": {"height_A": 1.26, "neighbours_A": {"Cu": [2.33, 2.34, 2.35, 2.44, 2.5, 2.5, 2.52, 2.56, 2.64]}, "next_atom_beyond_those_A": 3.06, "Voronoi_volume_A3": 12.1, "Bader_charge_e": -0.08, "moment_muB": -0.0}, "top_over_its_two_ends_eV": {"r²SCAN": [0.54, 0.43]}, "top_over_the_lowest_form_eV": {"r²SCAN": 0.61}}, {"hop": 4, "between_forms": ["one that isn't listed", "D"], "atoms_that_move_A": [["Ni", 2.55], ["Cu", 2.46], ["Cu", 2.0]], "Ni_at_the_top": {"height_A": 1.29, "neighbours_A": {"Cu": [2.36, 2.36, 2.36, 2.36, 2.39, 2.45, 2.51, 2.54, 2.58]}, "next_atom_beyond_those_A": 3.11, "Voronoi_volume_A3": 11.7, "Bader_charge_e": -0.09, "moment_muB": -0.0}, "top_over_the_lowest_form_eV": {"r²SCAN": 0.69}}, {"hop": 5, "between_forms": ["D", "D"], "atoms_that_move_A": [["Cu", 2.58], ["Cu", 2.49], ["Cu", 1.99]], "Cu_at_the_top": {"height_A": 1.29, "neighbours_A": {"Cu": [2.37, 2.37, 2.37, 2.37, 2.45, 2.47, 2.53, 2.53, 2.57]}, "next_atom_beyond_those_A": 3.08, "Voronoi_volume_A3": 11.8, "Bader_charge_e": -0.02, "moment_muB": 0.0}, "top_over_its_two_ends_eV": {"r²SCAN": [0.64, 0.64]}, "top_over_the_lowest_form_eV": {"r²SCAN": 0.71}}, {"hop": 6, "between_forms": ["G", "G"], "atoms_that_move_A": [["Cu", 2.6], ["Cu", 2.48], ["Cu", 1.96]], "Cu_at_the_top": {"height_A": 1.29, "neighbours_A": {"Cu": [2.37, 2.37, 2.37, 2.38, 2.45, 2.47, 2.51, 2.53, 2.55]}, "next_atom_beyond_those_A": 3.06, "Voronoi_volume_A3": 11.8, "Bader_charge_e": -0.01, "moment_muB": 0.0}, "top_over_its_two_ends_eV": {"r²SCAN": [0.56, 0.56]}, "top_over_the_lowest_form_eV": {"r²SCAN": 0.74}}, {"hop": 7, "between_forms": ["C", "F"], "atoms_that_move_A": [["Cu", 2.6], ["Ni", 2.53], ["Cu", 2.03]], "Ni_at_the_top": {"height_A": 1.12, "neighbours_A": {"Cu": [2.39, 2.39, 2.39, 2.42, 2.42, 2.43, 2.43]}, "next_atom_beyond_those_A": 2.72, "Voronoi_volume_A3": 12.1, "Bader_charge_e": -0.09, "moment_muB": -0.0}, "top_over_its_two_ends_eV": {"r²SCAN": [0.74, 0.67]}, "top_over_the_lowest_form_eV": {"r²SCAN": 0.78}}], "lowest_route_along_[001]": {"hops_in_a_repeat": 9, "repeat_A": {"[001]": 3.58, "[2-30]": 0.0}, "highest_hop": 3, "migration_barrier_eV": {"r²SCAN": 0.61, "PBEsol": 0.62, "RPBE": 0.52}}, "lowest_route_along_[2-30]": {"hops_in_a_repeat": 10, "repeat_A": {"[001]": 1.79, "[2-30]": 6.45}, "highest_hop": 7, "migration_barrier_eV": {"r²SCAN": 0.78, "PBEsol": 0.78, "RPBE": 0.68}}}, {"defect": "Ni as an interstitial, or on a site beside an interstitial Cu atom", "searched": {"PET-MAD": {"starts": 158, "forms": 39, "paths": 537}, "r²SCAN": {"forms": 20, "paths": 9, "further_tops_looked_at": 13}}, "forms": [{"form": "A", "Ni": {"height_A": 3.51, "neighbours_A": {"Cu": [2.38, 2.43, 2.44, 2.45, 2.45, 2.5, 2.52, 2.53, 2.54, 2.55, 2.58, 2.67]}, "next_atom_beyond_those_A": 3.45, "Voronoi_volume_A3": 11.0, "from_the_nearest_Cu_site_A": 0.11, "Bader_charge_e": -0.09, "moment_muB": 0.0}, "Cu_atom_farthest_off_a_site": {"height_A": 0.0, "neighbours_A": {"Cu": [2.24, 2.24, 2.39, 2.39, 2.48, 2.48, 2.48, 2.48, 2.58, 2.77, 2.77]}, "next_atom_beyond_those_A": 3.41, "Voronoi_volume_A3": 10.8, "from_the_nearest_Cu_site_A": 1.75}, "Ni_to_that_A": 4.05, "host_atoms_well_off_their_sites": 1, "over_the_lowest_form_eV": {"r²SCAN": 0.0}}, {"form": "B", "Ni": {"height_A": 1.16, "neighbours_A": {"Cu": [2.32, 2.38, 2.41, 2.45, 2.46, 2.46, 2.5, 2.52, 2.54, 2.55, 2.67]}, "next_atom_beyond_those_A": 3.27, "Voronoi_volume_A3": 11.2, "from_the_nearest_Cu_site_A": 0.04, "Bader_charge_e": -0.1, "moment_muB": -0.0}, "Cu_atom_farthest_off_a_site": {"height_A": 0.0, "neighbours_A": {"Cu": [2.23, 2.24, 2.39, 2.4, 2.46, 2.48, 2.48, 2.57, 2.78, 2.78], "Ni": [2.46]}, "next_atom_beyond_those_A": 3.38, "Voronoi_volume_A3": 10.8, "from_the_nearest_Cu_site_A": 1.75}, "Ni_to_that_A": 2.46, "host_atoms_well_off_their_sites": 1, "over_the_lowest_form_eV": {"r²SCAN": 0.05}}, {"form": "C", "Ni": {"height_A": 0.0, "neighbours_A": {"Cu": [2.23, 2.23, 2.39, 2.39, 2.45, 2.46, 2.46, 2.46, 2.55, 2.78, 2.78]}, "next_atom_beyond_those_A": 3.38, "Voronoi_volume_A3": 10.7, "from_the_nearest_Cu_site_A": 1.75, "Bader_charge_e": -0.15, "moment_muB": -0.0}, "over_the_lowest_form_eV": {"r²SCAN": 0.06}}, {"form": "D", "Ni": {"height_A": 0.0, "neighbours_A": {"Cu": [2.46, 2.46, 2.48, 2.48, 2.49, 2.49, 2.53, 2.53, 2.54, 2.54, 2.56]}, "next_atom_beyond_those_A": 3.37, "Voronoi_volume_A3": 11.8, "from_the_nearest_Cu_site_A": 0.07, "Bader_charge_e": -0.07, "moment_muB": 0.0}, "Cu_atom_farthest_off_a_site": {"height_A": 0.0, "neighbours_A": {"Cu": [2.24, 2.24, 2.39, 2.4, 2.47, 2.47, 2.48, 2.48, 2.57, 2.79, 2.79]}, "next_atom_beyond_those_A": 3.39, "Voronoi_volume_A3": 10.8, "from_the_nearest_Cu_site_A": 1.75}, "Ni_to_that_A": 4.2, "host_atoms_well_off_their_sites": 1, "over_the_lowest_form_eV": {"r²SCAN": 0.07}}, {"form": "E", "Ni": {"height_A": 0.09, "neighbours_A": {"Cu": [2.34, 2.37, 2.4, 2.42, 2.46, 2.48, 2.48, 2.49, 2.51, 2.55, 2.72]}, "next_atom_beyond_those_A": 3.31, "Voronoi_volume_A3": 11.0, "from_the_nearest_Cu_site_A": 0.4, "Bader_charge_e": -0.12, "moment_muB": 0.0}, "Cu_atom_farthest_off_a_site": {"height_A": 0.24, "neighbours_A": {"Cu": [2.24, 2.3, 2.37, 2.44, 2.48, 2.55, 2.57, 2.67, 2.73], "Ni": [2.34]}, "next_atom_beyond_those_A": 3.36, "Voronoi_volume_A3": 11.7, "from_the_nearest_Cu_site_A": 1.64}, "Ni_to_that_A": 2.34, "host_atoms_well_off_their_sites": 2, "over_the_lowest_form_eV": {"r²SCAN": 0.9}}, {"form": "F", "Ni": {"height_A": 0.04, "neighbours_A": {"Cu": [2.32, 2.41, 2.44, 2.44, 2.45, 2.45, 2.45, 2.49, 2.6, 2.64, 2.77]}, "next_atom_beyond_those_A": 3.31, "Voronoi_volume_A3": 11.3, "from_the_nearest_Cu_site_A": 0.36, "Bader_charge_e": -0.11, "moment_muB": -0.0}, "Cu_atom_farthest_off_a_site": {"height_A": 0.23, "neighbours_A": {"Cu": [2.21, 2.26, 2.34, 2.4, 2.45, 2.51, 2.52, 2.65], "Ni": [2.32]}, "next_atom_beyond_those_A": 3.16, "Voronoi_volume_A3": 11.6, "from_the_nearest_Cu_site_A": 1.79}, "Ni_to_that_A": 2.32, "host_atoms_well_off_their_sites": 2, "over_the_lowest_form_eV": {"r²SCAN": 1.0}}], "main_hops": [{"hop": 1, "between_forms": ["B", "C"], "atoms_that_move_A": [["Ni", 2.46], ["Cu", 2.45]], "Ni_at_the_top": {"height_A": 0.48, "neighbours_A": {"Cu": [2.24, 2.29, 2.35, 2.42, 2.43, 2.44, 2.5, 2.59]}, "next_atom_beyond_those_A": 2.97, "Voronoi_volume_A3": 11.9, "Bader_charge_e": -0.08, "moment_muB": 0.0}, "top_over_its_two_ends_eV": {"r²SCAN": [0.99, 0.98]}, "top_over_the_lowest_form_eV": {"r²SCAN": 1.04}}, {"hop": 2, "between_forms": ["D", "C"], "atoms_that_move_A": [["Cu", 2.68], ["Ni", 2.66], ["Cu", 2.13]], "Ni_at_the_top": {"height_A": 0.0, "neighbours_A": {"Cu": [2.31, 2.32, 2.32, 2.32, 2.36, 2.46, 2.46, 2.46, 2.46]}, "next_atom_beyond_those_A": 3.08, "Voronoi_volume_A3": 11.0, "Bader_charge_e": -0.11, "moment_muB": -0.0}, "top_over_its_two_ends_eV": {"r²SCAN": [1.27, 1.29]}, "top_over_the_lowest_form_eV": {"r²SCAN": 1.35}}, {"hop": 3, "between_forms": ["E", "F"], "atoms_that_move_A": [["Cu", 2.6], ["Cu", 2.16], ["Cu", 1.6]], "Cu_at_the_top": {"height_A": 0.19, "neighbours_A": {"Cu": [2.29, 2.36, 2.37, 2.37, 2.39, 2.58, 2.73], "Ni": [2.54]}, "next_atom_beyond_those_A": 3.04, "Voronoi_volume_A3": 12.5, "Bader_charge_e": -0.01, "moment_muB": 0.0}, "top_over_its_two_ends_eV": {"r²SCAN": [0.49, 0.39]}, "top_over_the_lowest_form_eV": {"r²SCAN": 1.39}}], "lowest_route_along_[001]": {"hops_in_a_repeat": 3, "repeat_A": {"[001]": 3.58, "[2-30]": 0.0}, "highest_hop": 1, "migration_barrier_eV": {"r²SCAN": 1.04, "PBEsol": 1.07, "RPBE": 0.9}}, "lowest_route_along_[2-30]": {"hops_in_a_repeat": 7, "repeat_A": {"[001]": 1.79, "[2-30]": 6.45}, "highest_hop": 3, "migration_barrier_eV": {"r²SCAN": 1.39, "PBEsol": 1.46, "RPBE": 1.2}}}], "result": {"in the perfect crystal": {"carried_in_r²SCAN_by": "Ni in place of Cu, with one Cu vacancy", "activation_energy_eV": {"r²SCAN": 2.28, "PBEsol": 2.38, "RPBE": 1.98}}, "along [001]": {"carried_in_r²SCAN_by": "Ni in place of Cu, with one Cu vacancy", "activation_energy_eV": {"r²SCAN": 0.86, "PBEsol": 0.86, "RPBE": 0.71}}, "along [2-30]": {"carried_in_r²SCAN_by": "Ni in place of Cu, with one Cu vacancy", "activation_energy_eV": {"r²SCAN": 1.04, "PBEsol": 1.02, "RPBE": 0.88}}, "segregation_energy_eV_negative_if_bound": {"r²SCAN": 0.0, "PBEsol": 0.0, "RPBE": 0.0}, "easiest_top_over_the_lowest_state_in_the_perfect_crystal_eV": {"r²SCAN": 0.86, "PBEsol": 0.86, "RPBE": 0.71}, "easiest_direction_less_the_perfect_crystal_eV": {"r²SCAN": -1.42, "PBEsol": -1.52, "RPBE": -1.26}, "agreement": "The methods agree on the sign. In r²SCAN, PBEsol and RPBE the activation energy is lower along the boundary. They span 0.26 eV, or 17% of the largest.", "with_the_segregation_energy_counted": {"about": "That difference plus the segregation energy is the change in the activation energy of the flux of Ni, while it's dilute and in equilibrium with the perfect crystal. A strongly bound one soon fills its sites, and then gains less.", "easiest_direction_less_the_perfect_crystal_eV": {"r²SCAN": -1.42, "PBEsol": -1.52, "RPBE": -1.27}, "agreement": "The methods agree on the sign. In r²SCAN, PBEsol and RPBE that flux has a lower activation energy along the boundary. They span 0.25 eV, or 16% of the largest."}, "log10_rates": {"about": "The common logarithm of (kT/h) exp(−E/kT), per second, with that activation energy as E. The prefactor is assumed, and entropies and correlation are left out, so it may be off by a few powers of ten.", "at_100_C": {"easiest direction": {"r²SCAN": 1.3, "PBEsol": 1.3, "RPBE": 3.3, "spread": 2.0}, "perfect crystal": {"r²SCAN": -17.9, "PBEsol": -19.3, "RPBE": -13.9, "spread": 5.4}}, "at_400_C": {"easiest direction": {"r²SCAN": 6.7, "PBEsol": 6.7, "RPBE": 7.8, "spread": 1.1}, "perfect crystal": {"r²SCAN": -3.9, "PBEsol": -4.7, "RPBE": -1.7, "spread": 3.0}}}}, "structures": {"of": "Ni in place of Cu, with one Cu vacancy, at the boundary, relaxed in r²SCAN", "cell_A": [[5.3635, 6.4461, 0.0], [-5.3635, 6.4461, 0.0], [0.0, 0.0, 25.2424]], "boundary_at_z_A": 12.62, "symbols": "Cu Cu Cu Cu Cu Cu Cu Cu Cu Cu Cu Cu Cu Cu Cu Cu Cu Cu Cu Cu Cu Cu Cu Cu Cu Cu Cu Cu Cu Cu Cu Cu Cu Cu Cu Cu Cu Cu Cu Cu Cu Cu Cu Cu Cu Cu Cu Cu Cu Cu Cu Cu Cu Cu Cu Cu Cu Cu Cu Cu Cu Cu Cu Cu Cu Cu Cu Cu Cu Cu Cu Cu Cu Cu Cu Cu Cu Cu Cu Cu Cu Cu Cu Cu Cu Cu Cu Cu Cu Cu Cu Cu Cu Cu Cu Cu Cu Cu Cu Cu Cu Cu Cu Cu Cu Cu Cu Cu Cu Cu Cu Cu Cu Cu Cu Cu Cu Cu Cu Cu Cu Cu Cu Cu Cu Cu Cu Cu Cu Cu Cu Cu Cu Cu Cu Cu Cu Cu Cu Cu Cu Cu Cu Cu Cu Cu Cu Cu Ni", "lowest_form_A": [[-0.0, 8.95, 0.0], [1.79, 12.72, 0.0], [-0.0, 11.37, 1.13], [1.79, 7.45, 1.27], [1.79, 9.88, 1.74], [1.79, 9.88, 23.51], [1.79, 7.45, 23.97], [-0.0, 11.37, 24.11], [1.79, 2.5, 0.0], [3.58, 6.27, 0.0], [1.79, 4.93, 1.13], [3.58, 1.01, 1.27], [3.58, 3.43, 1.74], [3.58, 3.43, 23.51], [3.58, 1.01, 23.97], [1.79, 4.93, 24.11], [3.58, 8.95, 0.0], [5.36, 12.72, 0.0], [3.58, 11.37, 1.13], [5.36, 7.45, 1.27], [5.36, 9.88, 1.74], [5.36, 9.88, 23.51], [5.36, 7.45, 23.97], [3.58, 11.37, 24.11], [1.79, 12.41, 2.46], [0.0, 8.47, 2.74], [0.0, 10.9, 3.46], [1.79, 7.0, 3.84], [1.79, 9.45, 4.31], [1.79, 11.94, 4.91], [-0.0, 8.0, 5.3], [0.0, 10.46, 5.89], [-1.8, 6.52, 6.35], [1.8, 9.01, 6.8], [1.79, 11.47, 7.4], [-0.0, 7.54, 7.79], [-0.0, 10.01, 8.37], [0.0, 12.47, 8.85], [1.8, 8.56, 9.23], [1.79, 10.99, 9.94], [-0.0, 9.55, 10.91], [0.0, 12.0, 11.39], [1.82, 8.1, 11.54], [0.0, 6.8, 12.63], [1.81, 10.47, 12.62], [0.0, 11.88, 13.9], [0.0, 9.45, 14.32], [0.0, 6.93, 15.07], [1.88, 10.77, 15.25], [1.81, 8.4, 16.09], [0.0, 12.28, 16.41], [0.0, 9.86, 16.86], [0.0, 7.4, 17.51], [1.8, 11.31, 17.83], [1.81, 8.89, 18.47], [-1.8, 6.4, 18.91], [0.0, 10.35, 19.35], [0.0, 7.91, 19.97], [1.79, 11.85, 20.34], [1.8, 9.38, 20.94], [1.79, 6.94, 21.41], [0.0, 10.85, 21.79], [0.0, 8.44, 22.52], [1.79, 12.39, 22.78], [3.58, 5.97, 2.46], [1.78, 2.03, 2.74], [1.78, 4.46, 3.46], [3.57, 0.55, 3.84], [3.57, 3.01, 4.31], [3.58, 5.5, 4.9], [1.78, 1.56, 5.3], [1.78, 4.03, 5.9], [0.0, 0.07, 6.34], [3.56, 2.56, 6.8], [3.57, 5.03, 7.4], [1.76, 1.09, 7.81], [1.77, 3.58, 8.4], [1.81, 6.07, 8.86], [3.56, 2.11, 9.23], [3.57, 4.54, 9.94], [1.72, 0.63, 10.28], [1.74, 3.14, 10.97], [1.79, 5.6, 11.34], [3.55, 1.65, 11.54], [1.79, 0.22, 12.68], [3.55, 4.02, 12.62], [3.53, 1.57, 13.81], [1.76, 5.44, 13.88], [1.46, 2.82, 13.94], [1.76, 0.42, 15.06], [3.49, 4.32, 15.25], [3.56, 1.95, 16.09], [1.78, 5.88, 16.41], [1.74, 3.4, 16.82], [1.75, 0.93, 17.47], [3.56, 4.87, 17.83], [3.56, 2.44, 18.47], [0.0, -0.07, 18.91], [1.77, 3.92, 19.35], [1.77, 1.46, 19.96], [3.57, 5.4, 20.34], [3.57, 2.94, 20.94], [3.57, 0.49, 21.41], [1.78, 4.41, 21.79], [1.78, 1.99, 22.52], [3.58, 5.94, 22.78], [5.36, 12.42, 2.46], [3.58, 8.47, 2.74], [3.58, 10.91, 3.46], [5.36, 7.0, 3.83], [5.36, 9.45, 4.32], [5.36, 11.96, 4.91], [3.58, 8.0, 5.3], [3.58, 10.47, 5.9], [1.8, 6.52, 6.35], [5.36, 9.01, 6.85], [5.36, 11.5, 7.39], [3.6, 7.54, 7.81], [3.59, 10.03, 8.4], [3.56, 12.51, 8.85], [5.36, 8.57, 9.38], [5.36, 11.05, 9.9], [3.65, 7.07, 10.28], [3.63, 9.58, 10.97], [3.57, 12.04, 11.34], [5.36, 8.16, 11.99], [3.58, 6.66, 12.68], [5.36, 10.68, 12.5], [3.9, 9.26, 13.94], [3.61, 11.88, 13.88], [1.84, 8.01, 13.81], [3.6, 6.87, 15.06], [5.36, 10.83, 15.28], [5.36, 8.37, 15.86], [3.58, 12.32, 16.41], [3.62, 9.85, 16.83], [3.61, 7.38, 17.47], [5.36, 11.35, 17.85], [5.36, 8.88, 18.41], [1.8, 6.4, 18.91], [3.59, 10.36, 19.35], [3.59, 7.9, 19.96], [5.36, 11.87, 20.34], [5.36, 9.38, 20.93], [5.36, 6.93, 21.41], [3.58, 10.86, 21.79], [3.58, 8.44, 22.51], [5.36, 12.39, 22.78], [-0.0, 7.08, 10.21]], "top_of_the_easiest_route_A": [[0.0, 8.95, 0.0], [1.79, 12.72, 0.0], [0.0, 11.37, 1.13], [1.79, 7.45, 1.27], [1.79, 9.88, 1.74], [1.79, 9.88, 23.51], [1.79, 7.45, 23.97], [0.0, 11.37, 24.11], [1.79, 2.5, 0.0], [3.58, 6.27, 0.0], [1.79, 4.93, 1.13], [3.58, 1.01, 1.27], [3.58, 3.43, 1.74], [3.58, 3.43, 23.51], [3.58, 1.01, 23.97], [1.79, 4.93, 24.11], [3.58, 8.95, 0.0], [5.36, 12.72, 0.0], [3.58, 11.37, 1.13], [5.36, 7.45, 1.27], [5.36, 9.88, 1.74], [5.36, 9.88, 23.51], [5.36, 7.45, 23.97], [3.58, 11.37, 24.11], [1.78, 12.38, 2.47], [-0.0, 8.43, 2.72], [-0.0, 10.84, 3.46], [1.8, 6.92, 3.83], [1.79, 9.36, 4.3], [1.78, 11.83, 4.92], [-0.0, 7.89, 5.26], [-0.0, 10.32, 5.93], [-1.8, 6.37, 6.32], [1.79, 8.86, 6.77], [1.77, 11.29, 7.47], [-0.01, 7.39, 7.72], [-0.02, 9.85, 8.54], [-0.02, 12.28, 9.02], [1.8, 8.37, 9.14], [2.02, 10.71, 10.01], [0.0, 6.95, 10.16], [-1.12, 8.86, 11.37], [0.04, 11.11, 11.4], [0.01, 6.91, 12.56], [2.05, 10.6, 12.74], [1.87, 8.21, 13.55], [-0.02, 12.1, 13.77], [-0.01, 9.65, 14.1], [-0.0, 7.21, 14.99], [1.78, 11.06, 15.28], [1.81, 8.62, 15.94], [0.0, 12.52, 16.36], [-0.0, 10.05, 16.8], [-0.0, 7.59, 17.44], [1.78, 11.52, 17.83], [1.79, 9.04, 18.41], [-1.8, 6.55, 18.9], [0.0, 10.49, 19.33], [0.0, 8.02, 19.94], [1.78, 11.97, 20.33], [1.79, 9.47, 20.92], [1.79, 7.01, 21.41], [0.0, 10.92, 21.78], [0.0, 8.48, 22.5], [1.79, 12.42, 22.78], [3.58, 5.94, 2.47], [1.78, 1.99, 2.73], [1.8, 4.4, 3.45], [3.57, 0.48, 3.83], [3.57, 2.92, 4.3], [3.59, 5.39, 4.92], [1.78, 1.43, 5.29], [1.8, 3.89, 5.88], [0.0, -0.1, 6.37], [3.56, 2.42, 6.79], [3.59, 4.85, 7.45], [1.77, 0.88, 7.77], [1.74, 3.36, 8.37], [1.7, 5.82, 8.78], [3.53, 1.9, 9.18], [3.38, 4.32, 10.0], [2.0, 0.36, 10.16], [1.65, 2.71, 11.34], [1.64, 5.46, 11.36], [1.92, 0.19, 12.56], [3.34, 4.2, 12.75], [3.47, 1.75, 13.51], [1.7, 5.68, 13.94], [1.72, 3.2, 14.37], [1.76, 0.67, 14.96], [3.58, 4.62, 15.29], [3.55, 2.18, 15.92], [1.8, 6.12, 16.41], [1.79, 3.63, 16.88], [1.78, 1.13, 17.43], [3.59, 5.08, 17.84], [3.58, 2.59, 18.4], [0.0, 0.11, 18.89], [1.8, 4.05, 19.35], [1.79, 1.58, 19.93], [3.58, 5.52, 20.33], [3.58, 3.02, 20.92], [3.57, 0.57, 21.41], [1.79, 4.47, 21.79], [1.79, 2.04, 22.5], [3.58, 5.98, 22.78], [5.36, 12.38, 2.46], [3.58, 8.43, 2.73], [3.57, 10.85, 3.45], [5.36, 6.92, 3.84], [5.36, 9.37, 4.31], [5.36, 11.85, 4.89], [3.59, 7.88, 5.28], [3.57, 10.34, 5.88], [1.79, 6.38, 6.32], [5.37, 8.83, 6.8], [5.37, 11.29, 7.33], [3.59, 7.33, 7.76], [3.63, 9.79, 8.36], [3.67, 12.25, 8.78], [5.37, 8.34, 9.3], [5.37, 10.72, 9.96], [3.34, 6.88, 10.17], [3.77, 9.17, 11.37], [3.74, 11.89, 11.37], [5.36, 7.14, 11.32], [3.42, 6.7, 12.56], [5.38, 10.63, 12.76], [5.38, 8.19, 13.42], [3.67, 12.12, 13.94], [3.66, 9.63, 14.37], [3.61, 7.13, 14.97], [5.37, 11.1, 15.41], [5.37, 8.6, 15.93], [3.56, 12.56, 16.41], [3.58, 10.07, 16.88], [3.59, 7.58, 17.43], [5.36, 11.54, 17.88], [5.37, 9.05, 18.41], [1.8, 6.56, 18.9], [3.57, 10.5, 19.35], [3.58, 8.03, 19.94], [5.36, 11.97, 20.34], [5.36, 9.48, 20.92], [5.36, 7.01, 21.4], [3.57, 10.92, 21.79], [3.58, 8.48, 22.5], [5.36, 12.42, 22.78], [1.24, 8.76, 11.36]]}, "notes_on_the_results": {"doubts": ["For Ni in place of Cu, with one Cu vacancy, at the boundary: its highest hop along [2-30] moves 3 atoms at once, by 7.2 Å in all, in a cell only 8.4 Å wide, so its barrier may depend on that width.", "For Ni as an interstitial, or on a site beside an interstitial Cu atom, at the boundary: in this narrow cell it can travel through its periodic image, by a closed row of displaced atoms or by leaving a part of itself behind, which is no lone defect's route. Such forms, and the hops whose proposed paths do so, were set aside. ", "For Ni as an interstitial, or on a site beside an interstitial Cu atom, at the boundary: its highest hop along [2-30] moves 3 atoms at once, by 6.4 Å in all, in a cell only 8.4 Å wide, so its barrier may depend on that width."]}, "run_times": ["search for forms and paths on the learned potential PET-MAD, 27 runs (107 to 151 atoms): 2 to 5,309 s each on 8 vCPUs (AMD EPYC, AMD EPYC 9755).", "search for forms and paths on the learned potential PET-MAD, 4 runs (149 to 151 atoms): 91 to 4,886 s each on 16 vCPUs (AMD EPYC 9755).", "force constants on the learned potential PET-MAD, from which DFT's optimiser starts, 43 runs (149 to 151 atoms): 59 to 205 s each on 8 vCPUs (AMD EPYC 9755).", "r²SCAN relaxations of forms, paths and saddles in the DFT code, 49 runs (149 to 151 atoms): 17 to 165 s each on one H100.", "r²SCAN single point, with a search for lower electronic states, in the DFT code, 27 runs (149 to 151 atoms): 37 to 54 s each on one H100.", "PBEsol stresses of the perfect crystal, for its lattice, in the DFT code (1 atoms): 4 s on 16 vCPUs (AMD EPYC).", "PBEsol single point, with a search for lower electronic states, in the DFT code, 12 runs (149 to 151 atoms): 25 to 36 s each on one H100.", "RPBE stresses of the perfect crystal, for its lattice, in the DFT code (1 atoms): 5 s on 16 vCPUs (AMD EPYC).", "RPBE single point, with a search for lower electronic states, in the DFT code, 12 runs (149 to 151 atoms): 27 to 42 s each on one H100.", "PBEsol single point, with a search for lower electronic states, in the DFT code, 5 runs (107 to 150 atoms): 20 to 27 s each on one H200.", "RPBE single point, with a search for lower electronic states, in the DFT code, 5 runs (107 to 150 atoms): 22 to 27 s each on one H200.", "r²SCAN relaxations of forms, paths and saddles in the DFT code, 8 runs (107 to 108 atoms): 525 to 1,811 s each on 8 vCPUs (AMD EPYC, Intel Xeon).", "r²SCAN single point, with a search for lower electronic states, in the DFT code, 5 runs (107 to 108 atoms): 26 to 34 s each on one H200.", "r²SCAN single point, with a search for lower electronic states, in the DFT code (108 atoms): 338 s on 16 vCPUs (AMD EPYC).", "PBEsol single point, with a search for lower electronic states, in the DFT code (108 atoms): 311 s on 8 vCPUs (AMD EPYC).", "RPBE single point, with a search for lower electronic states, in the DFT code (108 atoms): 339 s on 8 vCPUs (AMD EPYC)."]}